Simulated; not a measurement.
{"formula": "Cs2GeSe3", "space_group": "C2/m", "property": "surface energy and band edges", "of": {"face": "(0 0 1)", "termination": "Se, with Cs at 0.33 Å beneath it as cut"}, "method": {"name": "r²SCAN+rVV10 on a slab, with HSE06 for the band edges that are marked so", "program": "dft", "known_error": "In our tests on ten faces, ionisation energies were on average 0.4 eV off in HSE06 and 0.8 in r²SCAN, and up to 1.1 and 1.7 too low (MgO), and seven faces' affinities 0.3 and 0.4 eV off on average, and up to 0.9 and 1.2; the surface energy is untested."}, "notes": ["The cut breaks 11.6 Cs–Se (3.56 to 3.75 Å) bonds per nm², for the two new faces together.", "The slab is bare and stoichiometric. A learned potential (PET-OMat) chose its cut and starting positions, from which r²SCAN+rVV10 relaxed it, with its middle held. A reconstruction may have been missed.", "The remaining notes are on the crystal's structure and ground state.", "The gap in r²SCAN+rVV10 is typically 20 to 30% too narrow, by our tests."], "caution": "The crystal's structure or ground state is in some doubt; see the notes after the results.", "structure": {"cell": {"a": 14.068, "b": 7.383, "c": 10.244, "beta": 123.53}, "sites": [["Cs", "4i", 0.0847, 0, 0.3615], ["Cs", "4i", 0.2991, 0, 0.1782], ["Ge", "4i", 0.3844, 0, 0.8168], ["Se", "4g", 0, 0.2582, 0], ["Se", "4i", 0.2053, 0, 0.7722], ["Se", "4i", 0.3941, 0, 0.6001]], "relaxed_in": "r²SCAN+rVV10", "starting_structure": "a calculated one from the Materials Project", "slab": {"atoms": 36, "thickness_A": 25.6, "surface_cell": {"a": 7.38, "b": 7.94, "gamma": 117.7}}}, "values": {"surface_energy_J_per_m2": 0.24, "ionisation_energy_eV": 4.84, "electron_affinity_eV": 2.8, "ionisation_energy_hse06_eV": 5.2, "electron_affinity_hse06_eV": 2.53, "gap_at_face_eV": 2.03, "tensile_surface_stress_averaged_over_directions_N_per_m": 0.2, "outer_atoms_move_out_from_slab_middle_A": {"Se": 0.01}}, "ground_state": {"method": "r²SCAN+rVV10", "program": "dft", "energy_above_hull_meV_per_atom": 0, "magnetic_order": "none"}, "notes_on_the_results": {"notes": ["Another cut of this face gives 0.37 J/m².", "The remaining notes are on the crystal's structure and ground state.", "Learned potentials relaxed some other structures of this formula and put them higher, and DFT didn't calculate them, so one may still be lower."]}, "run_times": {"this_property": ["The learned potential PET-OMat, first guess at the structure, which DFT may not use (12 atoms): 10 s on 4 vCPUs (AMD EPYC).", "The learned potential PET-OMat, screening and relaxations of candidate slabs, 3 runs (at most 128 atoms): from 45 s (1 face) to 6.9 min (14 faces) on 16 vCPUs (AMD EPYC), summing to 8.4 min.", "r²SCAN+rVV10 relaxation in a fixed cell, 10 runs (cell with vacuum): from 25 s (24 atoms, 6 k-points, 4 steps) to 51 s (36 atoms, 9 k-points, 5 steps) on 16 vCPUs (AMD EPYC), summing to 6.0 min.", "r²SCAN+rVV10 single point, 11 runs (cell with vacuum): from 11 s (24 atoms, 9 k-points) to 27 s (36 atoms, 9 k-points) on 16 vCPUs (AMD EPYC), summing to 3.4 min.", "r²SCAN+rVV10 single point, 7 runs: from 14 s (12 atoms, 3×3×3 k-mesh) to 40 s (24 atoms, 4 k-points, cell with vacuum) on 4 vCPUs (AMD EPYC), summing to 2.5 min.", "r²SCAN+rVV10 single point with band energies, 5 runs (36 atoms, 9 k-points, cell with vacuum): from 39 s (bands at 17 k-points) to 47 s (bands at 20 k-points) on 16 vCPUs (AMD EPYC), summing to 3.5 min.", "r²SCAN+rVV10 single point with band energies, 2 runs (12 atoms, bands at 1 k-point): 10 s (18 k-points) and 11 s (3×3×3 k-mesh) on 4 vCPUs (AMD EPYC).", "HSE06 single point with band energies (12 atoms, 3×3×3 k-mesh, bands at 2 k-points): 21 s on 16 vCPUs (AMD EPYC).", "HSE06 single point, 5 runs (24 atoms, 4 k-points, cell with vacuum): 36 to 55 s each on 16 vCPUs, summing to 3.9 min.", "Together these used 7.0 vCPU-hours.", "These runs were for 5 cuts of its faces together."]}}